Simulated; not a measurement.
{"material": "A free film of α (corundum, R-3c) Al2O3 with (11-20) faces, 8 layers of cations thick, at its crystal's own lattice, bare", "series": ["A free film of α (corundum, R-3c) Al2O3 with (11-20) faces, at its crystal's own lattice, bare. What changes is the thickness."], "method": "Plane-wave PAW DFT in VASP 6.6.1, with static nuclei and a 600 eV cutoff, on a neutral periodic film of Al32O48 with 14 Å of vacuum and a dipole correction. It was cut from the crystal's r²SCAN+rVV10 structure (indexed on a cell of 4.750, 4.750 and 12.963 Å at 90.0°, 90.0° and 120.0°), with a face of 5.118 × 6.982 Å at 84.2°. Energies are on a 2×2 k-mesh that is shifted off Γ. Levels are on a 4×2 one with Γ, which can miss a band's edge, and so are HSE06's energies, as differences from r²SCAN+rVV10's. One-shot HSE06 is HSE06's energy and levels on r²SCAN+rVV10's orbitals, without self-consistency. There is no vibrational energy, substrate or electrode. The learned potential PET-MAD, with an electrostatic term of ours, relaxed 230 arrangements of a face on 1 cut between the layers of cations, with the inside held, and then 34 whole films. It also relaxed 5 starts made from the forms that like films take at another thickness or strain, in a smaller cell or in a like compound. With steps from PET-MAD, r²SCAN+rVV10 relaxed 4 structures, and this is the lowest that keeps the phase. The others ended +0.08, +0.15 and +0.29 eV from it. No larger cell was searched, and no other phase unless this film or a like one fell into it. Every atom was free, with no symmetry. The other functionals' values are single points on that structure and on its crystal's. By our own marks, a film keeps its phase if at most a twentieth of its middle layers' bonds break, as few are new, and as vectors they lie within 0.35 Å of the crystal's on average. A bond that moves by over 1.2 Å counts as broken.", "known_errors": ["r²SCAN+rVV10's bare surface energies, as means over Wulff shapes, against 17 measured on oxides, nearly all by calorimetry on powders: 28% off on average (our mark is 25%), and 7 are too large in size; the changes between them are 79% off (mark 50%), and 37 of 49 go the right way. This missed our marks. The measurements disagree too: monoclinic ZrO2 has 3.45 J/m² by its heat of solution (Radha et al., 2009), and 1.93 by that of adsorbing water (Drazin and Castro, 2015).", "r²SCAN+rVV10's shifts of the outer atoms, against 18 from diffraction on TiO2, Al2O3, MgO and ZnO: 64% off on average (our mark is 40%), and 12 are too large in size; 16 of 18 have the right sign. This missed our marks.", "The crystals' ionisation energies in HSE06, one-shot or self-consistent, against 9 from photoemission on oxides and GaN: 7% off on average (our mark is 10%), and 3 are too large in size; the changes between them are 71% off (mark 50%), and 24 of 27 go the right way. This missed our marks.", "A search with twice the effort, from another seed, found a lower form, by over 0.02 J/m², in 0 of 40 bare films that keep their phase. The largest gain was 0.00 J/m², or 0% of their mean surface energy.", "The records give the forms so found, but a film with no such start may have missed as much.", "In PBEsol, Quantum ESPRESSO's energies for each area differ from VASP's by 1.1% on average, in 82 of our bare films.", "On average over the 27 of our bare Al2O3 films that had both, one-shot HSE06 differs from self-consistent HSE06 by 0.2% in the energy for each area, +0.06 eV (+0.8%) in the ionisation energy and -0.01 eV (-0.2%) in the gap."], "thickness_at_the_crystal's_density_nm": 1.9, "r²SCAN+rVV10_phase": "Of the 120 bonds that its middle has as cut, it has broken 0, and it has made 0 new. As vectors they lie 0.02 Å from the crystal's. The coordination there is 5.8. So it keeps its phase.", "energies": {"about": "The film's energy over that of its crystal, for the area of its two faces, so it's their mean.", "surface_energy_J_per_m2": {"r²SCAN+rVV10": 2.533, "r²SCAN": 2.289, "PBEsol": 2.155, "LDA": 2.403, "one-shot HSE06": 2.125, "spread_as_percent_of_the_main_value": 16}, "the_compound's_usual_phase": "α (corundum, R-3c)", "the_film's_energy_over_that_phase's_crystal_meV_per_cation": {"r²SCAN+rVV10": 351.3, "r²SCAN": 317.4, "PBEsol": 298.9, "LDA": 333.2, "one-shot HSE06": 294.7}}, "r²SCAN+rVV10_stress": {"about": "The film's stress beyond its crystal's, as the mean of its two faces. It's positive where a face would shrink, and x is along the cell's first axis.", "surface_stress_N_per_m": {"xx": 0.5, "yy": 3.36, "xy": -1.27}}, "levels_eV": {"the_top's_vacuum_over_the_bottom's": {"r²SCAN+rVV10": 0.0, "r²SCAN": 0.0, "PBEsol": 0.0, "LDA": 0.0}, "about_the_edges": "Against the vacuum beside each face. The film's own edges are its last filled and first empty levels, wherever in the film they lie. The crystal's edges are those of the bulk, placed by the mean potential at the middle layers' cations, so they leave out surface states and confinement.", "the_film's_own_edges": {"r²SCAN+rVV10": {"top": {"ionisation_energy": 7.27, "electron_affinity": 3.22}, "bottom": {"ionisation_energy": 7.27, "electron_affinity": 3.22}, "gap": 4.05}, "one-shot HSE06": {"top": {"ionisation_energy": 8.11, "electron_affinity": 3.03}, "bottom": {"ionisation_energy": 8.11, "electron_affinity": 3.03}, "gap": 5.09}}, "the_crystal's_edges": {"r²SCAN+rVV10": {"top": {"ionisation_energy": 8.82, "electron_affinity": 1.63}, "bottom": {"ionisation_energy": 8.82, "electron_affinity": 1.63}, "gap": 7.19}, "one-shot HSE06": {"top": {"ionisation_energy": 9.63, "electron_affinity": 1.49}, "bottom": {"ionisation_energy": 9.63, "electron_affinity": 1.49}, "gap": 8.14}}}, "r²SCAN+rVV10_structure": {"about": "Coordinations are Hoppe's effective ones, with their weighted bond lengths. An anion's charge is Bader's, with its hydrogens'. A face's anions are those down to 1.2 Å under its outer layer of cations.", "space_group_within_0.05_A": "P2/c", "its_cut_leaves_two_like_faces": true, "the_crystal": {"coordination": 5.8, "bond_A": 1.899, "bader_charge_e": 2.52, "anions": ["6 O on 4 cations at 1.91 Å, -1.68 e"]}, "layers_of_cations_from_the_top": {"coordination": [4.5, 5.8, 5.8, 5.8, 5.8, 5.8, 5.8, 4.5], "bond_A": [1.851, 1.9, 1.899, 1.899, 1.899, 1.899, 1.9, 1.851], "bader_charge_e": [2.5, 2.52, 2.52, 2.52, 2.52, 2.52, 2.52, 2.5]}, "spacings_between_them_A": [2.358, 2.381, 2.374, 2.374, 2.374, 2.381, 2.358], "their_changes_from_the_crystal's_percent": [-0.7, 0.3, 0.0, 0.0, 0.0, 0.3, -0.7], "each_face's_anions_and_any_foreign_ones_inside": {"top": ["1 O on 2 cations at 1.73 Å, -1.62 e", "2 O on 3 cations at 1.84 Å, -1.65 e", "3 O on 4 cations at 1.96 Å, -1.68 e"], "bottom": ["1 O on 2 cations at 1.73 Å, -1.62 e", "2 O on 3 cations at 1.84 Å, -1.65 e", "3 O on 4 cations at 1.96 Å, -1.68 e"]}, "cell_A": [[5.118, 0.0, 0.0], [0.71, 6.946, 0.0], [0.0, 0.0, 32.5]], "fractional_positions": {"O": "0.0001 0.7501 0.7841; 0.3558 0.4007 0.7763; 0.6444 0.0995 0.7763; 0.6513 0.6001 0.7366; 0.3488 0.9001 0.7366; 0.0001 0.2501 0.7295; 0.5001 0.2501 0.7080; 0.1499 0.5961 0.7042; 0.8502 0.9041 0.7042; 0.1539 0.0972 0.6607; 0.8462 0.4030 0.6607; 0.5001 0.7501 0.6551; 0.0001 0.7501 0.6379; 0.3463 0.4036 0.6314; 0.6538 0.0966 0.6314; 0.3471 0.9028 0.5874; 0.6530 0.5974 0.5874; 0.0001 0.2501 0.5814; 0.5001 0.2501 0.5647; 0.1531 0.5971 0.5589; 0.8470 0.9031 0.5589; 0.8468 0.4033 0.5142; 0.1533 0.0969 0.5142; 0.5001 0.7501 0.5083; 0.0000 0.7501 0.4917; 0.3468 0.4033 0.4858; 0.6533 0.0969 0.4858; 0.6531 0.5971 0.4411; 0.3470 0.9030 0.4411; 0.0000 0.2501 0.4353; 0.5000 0.2501 0.4186; 0.1530 0.5974 0.4127; 0.8471 0.9027 0.4127; 0.1538 0.0966 0.3686; 0.8463 0.4036 0.3686; 0.5000 0.7501 0.3621; 0.0000 0.7501 0.3449; 0.6539 0.0972 0.3393; 0.3462 0.4029 0.3393; 0.3501 0.9040 0.2958; 0.6499 0.5961 0.2958; 0.0000 0.2500 0.2920; 0.5000 0.2500 0.2705; 0.1513 0.6001 0.2634; 0.8487 0.9000 0.2634; 0.8556 0.4007 0.2237; 0.1443 0.0994 0.2237; 0.4999 0.7501 0.2159", "Al": "0.2615 0.6383 0.7568; 0.7386 0.8619 0.7568; 0.3152 0.1551 0.7540; 0.6849 0.3451 0.7540; 0.2071 0.8510 0.6841; 0.7930 0.6492 0.6841; 0.2016 0.3540 0.6817; 0.7986 0.1462 0.6817; 0.2944 0.6496 0.6097; 0.7057 0.8506 0.6097; 0.2972 0.1474 0.6095; 0.7029 0.3528 0.6095; 0.2038 0.8518 0.5366; 0.7963 0.6484 0.5365; 0.2037 0.3522 0.5365; 0.7964 0.1480 0.5365; 0.7037 0.3522 0.4635; 0.2964 0.1480 0.4635; 0.2963 0.6484 0.4635; 0.7038 0.8518 0.4635; 0.7972 0.1474 0.3905; 0.2029 0.3528 0.3905; 0.7944 0.6496 0.3903; 0.2057 0.8505 0.3903; 0.7015 0.3540 0.3184; 0.2985 0.1461 0.3184; 0.7071 0.8509 0.3159; 0.2929 0.6492 0.3159; 0.1848 0.3450 0.2460; 0.8151 0.1551 0.2460; 0.2385 0.8619 0.2432; 0.7613 0.6383 0.2432"}}, "run_times": ["a crystal's r²SCAN+rVV10 relaxation in VASP, with steps from PET-MAD (10 atoms): 409 s on 8 vCPUs (AMD EPYC).", "a search of the faces with the learned potential PET-MAD, 2 runs (80 atoms): 138 to 212 s each on 16 vCPUs (AMD EPYC).", "a film's r²SCAN+rVV10 relaxation in VASP, with steps from PET-MAD, 4 runs (80 atoms): 570 to 776 s each on 32 vCPUs (AMD EPYC, Intel Xeon).", "relaxations with the learned potential PET-MAD (80 atoms): 34 s on 8 vCPUs (AMD EPYC).", "a film's single points in VASP, in r²SCAN+rVV10, r²SCAN, PBEsol and the LDA, with Bader's charges by critic2 (80 atoms): 613 s on 32 vCPUs (Intel Xeon).", "a film's one-shot HSE06 single point in VASP, after one in r²SCAN+rVV10 (80 atoms): 815 s on 32 vCPUs (Intel Xeon).", "a crystal's single points in VASP, in r²SCAN+rVV10, r²SCAN, PBEsol and the LDA, with Bader's charges by critic2, 2 runs (10 atoms): 185 to 260 s each on 8 vCPUs (AMD EPYC).", "a crystal's one-shot HSE06 single point in VASP, after one in r²SCAN+rVV10, 2 runs (10 atoms): 212 to 222 s each on 8 vCPUs (AMD EPYC)."]}